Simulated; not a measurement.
{"formula": "Rb2CaPd3F12", "space_group": "P-1", "property": "refractive index and optical absorption", "method": {"name": "r²SCAN by independent particles, moved to HSE06's gap, without excitons, local fields, phonons or spin–orbit coupling", "program": "dft", "known_error": "We have no test on magnets, and in our tests on 54 other crystals with direct gaps over 1.2 eV, it missed the refractive index measured below the gap by 3% on average."}, "notes": ["The onsets share the error of HSE06's gap. In our one test on a magnet of a 4d or 5d metal HSE06's gap was about 2 eV wider than the measured one, and in 44 magnetic insulators of 3d metals it missed by 0.7 eV on average.", "The remaining notes are on the crystal's structure and ground state.", "r²SCAN can choose the wrong magnetic order, or give one to a crystal that really has none."], "caution": "Some of these results are doubtful; see the notes after them.", "values": {"refractive_index_at_long_wavelengths": 1.7, "electronic_permittivity": 2.9, "refractive_index_at_589_nm": 1.8, "refractive_index_at_589_nm_by_polarisation": {"nearly perpendicular to the bc plane": 1.69, "at 29° from c": 1.81, "at 56° from b": 1.89}, "birefringence_at_long_wavelengths": 0.09, "birefringence_at_589_nm": 0.202, "abbe_number": null, "onset_of_direct_absorption_at_1_per_μm_eV": 2.75, "onset_above_band_gap_eV": 0.11, "onset_of_direct_absorption_at_10_per_μm_eV": 3.07, "direct_absorption_at_589_nm_per_μm": 0, "efficiency_of_an_ideal_solar_cell_0.5_μm_thick_by_direct_absorption_percent": 7.3}, "structure": {"cell": {"a": 6.998, "b": 7.396, "c": 7.599, "alpha": 117.51, "beta": 116.74, "gamma": 92}, "sites": [["Rb", "2i", 0.1116, 0.3284, 0.6836], ["Ca", "1a", 0, 0, 0], ["Pd", "1d", 0.5, 0, 0], ["Pd", "1f", 0.5, 0, 0.5], ["Pd", "1h", 0.5, 0.5, 0.5], ["F", "2i", 0.149, 0.9537, 0.2924], ["F", "2i", 0.188, 0.4377, 0.4093], ["F", "2i", 0.2214, 0.8001, 0.8797], ["F", "2i", 0.3482, 0.2264, 0.1443], ["F", "2i", 0.3621, 0.0059, 0.7114], ["F", "2i", 0.4503, 0.6602, 0.3395]], "relaxed_in": "r²SCAN", "starting_structure": "a calculated one from the Alexandria database"}, "ground_state": {"method": "r²SCAN", "program": "dft", "energy_above_hull_meV_per_atom": 43, "magnetic_order": "antiferromagnetic", "kind_of_order_is_decided_in_this_method": false}, "notes_on_the_results": {"notes": ["Every transition is moved up by 1.58 eV, which makes the least direct gap 2.70 eV, as in HSE06. The band gap in HSE06 is 2.65 eV, and without phonons nothing is absorbed between the two.", "The transition across r²SCAN's least direct gap is forbidden or nearly so: its Kane energy 2|p|²/m is under 0.01 eV. No transition at that point up to 3.0 eV higher has a mean Kane energy of 1 eV.", "Some polarisation reaches 1 per μm at 2.71 eV, and at 3.06 eV all of them do, a spread of 0.35 eV. The first polarisation lies at 34° from b and the last at 36° from c, 20° apart. In between, the strongest absorption falls back to 1.6 per μm, at 3.00 eV.", "Up to 10 eV, the mean ε₂, smoothed by 0.1 eV, has peaks of 2.9 at 3.2 eV, 0.65 at 4.5 eV, 2.7 at 6.6 eV and 2.4 at 7.5 eV.", "The mean index rises by 0.1217 from 656 to 486 nm, for an Abbe number of 6.5, which doesn't count, since the crystal absorbs at or near those wavelengths.", "The mean indices, the absorption, its onsets and the efficiency are from n and k averaged over the three principal polarisations, whose permittivities are the eigenvalues of the complex tensor. The electronic permittivity is the mean of those eigenvalues in the static limit, and so needn't be the mean index squared.", "Sunlight (AM1.5G) offers 4.5 mA/cm² above the band gap of 2.65 eV, of which a film 500 nm thick on a mirror, with no reflection at its front, absorbs 3.4. With only the radiative loss of a perfect absorber with that gap, a film's efficiency would be 7.3%. That is as uncertain as the absorption near the edge.", "The shift exceeds the gap that it corrects, so the strength of the absorption near the edge is uncertain. Where that absorption is strong, the index is uncertain too, even at long wavelengths. In a magnet one shift for all transitions is crude, and those within an ion's own shell, which colour many such crystals, are missing.", "The remaining notes are on the crystal's structure and ground state.", "The crystal's relaxation began in space group R-3m with 18 atoms in the primitive cell, and didn't keep that symmetry.", "The magnetic order is undecided, since the lowest states are too close to rank with confidence.", "Without a U, the gap in r²SCAN of a compound with moments on an open d shell can be several times too narrow."]}, "run_times": {"this_property": ["HSE06 single point with band energies (36 atoms, 18 k-points, bands at 7 k-points, spin-polarised): 7.6 min on 32 vCPUs (Intel Xeon).", "PBEsol+U single point (36 atoms, 6 k-points, spin-polarised): 30 s on 4 vCPUs (Intel Xeon).", "PBEsol+U single point (36 atoms, 6 k-points, spin-polarised): 16 s on 16 vCPUs (Intel Xeon).", "PBEsol+U search for the lowest filling of the orbitals (36 atoms, 6 k-points, spin-polarised, light settings): 52 s on 4 vCPUs (Intel Xeon).", "HSE06 single point with band energies (36 atoms, 18 k-points, bands at 7 k-points, spin-polarised): 16 min on 32 vCPUs (Intel Xeon).", "r²SCAN single point with independent-particle optics, 2 runs (36 atoms, 64 k-points, spin-polarised): 3.2 min (1 k-point for the optics, 88 empty bands) and 98 min (160 empty bands, k·p interpolation between the k-points) on 16 vCPUs (Intel Xeon).", "Together these used 40 vCPU-hours."]}}